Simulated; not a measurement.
{"series": "direct exchange between the top two layers, as the strain changes (dopant: Ga; crystal: Si; face: (001)-2×1; cover: none)", "what_changes": "the strain", "about": "These values are gathered from the members' own records, and the series may have further members that aren't given here. A pair of members is compared in the methods that have both. The methods disagree on it if two put it in opposite orders, each by more than any stated margin, and it's otherwise too close to tell if one is within that margin. Signs are counted likewise. A percentage is null where the mean size is within the margin. Agreement between methods doesn't show that they're right.", "quantities": [{"quantity": "the barrier from the lowest earlier minimum on the surface to the saddle, in eV", "methods_and_checks": ["Plane-wave PAW DFT on slabs in the DFT code, with no zero-point terms. A learned potential proposed the structures, r²SCAN+rVV10 converged them, and any other method is a single point on those. This sort of step hasn't been checked against measurements. Where 17 of our saddles' energies from the gas were set against experiments, mostly for small molecules on silicon and metals, r²SCAN+rVV10 was off by 0.38 eV on average (70% of their mean size), and too low in 16. On the same structures the error was 0.30 eV (55%) in rev-vdW-DF2, 0.28 eV (51%) in RPBE. RPBE has no dispersion term, so can put a state that dispersion binds, as it does a large adsorbed molecule, far too high. The methods' agreement is therefore also counted without it."], "members": [{"member": "strained by −3.0% in its plane", "note": "Its own record lists a doubt.", "r²SCAN+rVV10": 0.99, "HSE06-D3(BJ)": 1.03, "rev-vdW-DF2": 0.72, "RPBE": 0.65}, {"member": "strained by −1.5% in its plane", "note": "Its own record lists a doubt.", "r²SCAN+rVV10": 1.16, "HSE06-D3(BJ)": 1.22, "rev-vdW-DF2": 0.88, "RPBE": 0.81}, {"member": "none", "note": "Its own record lists a doubt. In one of its states a bare dimer is flat, and the methods disagree on what that costs.", "r²SCAN+rVV10": 1.3, "HSE06-D3(BJ)": 1.46, "rev-vdW-DF2": 1.03, "RPBE": 0.93}, {"member": "strained by +1.5% in its plane", "note": "Its own record lists a doubt. In one of its states a bare dimer is flat, and the methods disagree on what that costs.", "r²SCAN+rVV10": 1.54, "HSE06-D3(BJ)": 1.64, "rev-vdW-DF2": 1.25, "RPBE": 1.14}, {"member": "strained by +3.0% in its plane", "note": "Its own record lists a doubt. In one of its states a bare dimer is flat, and the methods disagree on what that costs.", "r²SCAN+rVV10": 1.71, "HSE06-D3(BJ)": 1.79, "rev-vdW-DF2": 1.43, "RPBE": 1.33}], "agreement": {"margin": 0.03, "all methods but RPBE": {"on_each_member's_sign": {"agree": 5, "disagree": 0}, "on_each_pair's_order": {"agree": 10, "disagree": 0}}, "all methods": {"on_each_member's_sign": {"agree": 5, "disagree": 0}, "on_each_pair's_order": {"agree": 10, "disagree": 0}}, "HSE06-D3(BJ) against r²SCAN+rVV10": {"on_each_member's_sign": {"agree": 5, "disagree": 0}, "on_each_pair's_order": {"agree": 10, "disagree": 0}, "mean_difference": 0.088, "mean_absolute_difference_as_percent_of_the_mean_size": 6.6, "mean_absolute_difference_in_changes_between_members_as_percent_of_their_mean_size": 15.4}, "rev-vdW-DF2 against r²SCAN+rVV10": {"on_each_member's_sign": {"agree": 5, "disagree": 0}, "on_each_pair's_order": {"agree": 10, "disagree": 0}, "mean_difference": -0.278, "mean_absolute_difference_as_percent_of_the_mean_size": 20.7, "mean_absolute_difference_in_changes_between_members_as_percent_of_their_mean_size": 2.7}, "RPBE against r²SCAN+rVV10": {"on_each_member's_sign": {"agree": 5, "disagree": 0}, "on_each_pair's_order": {"agree": 10, "disagree": 0}, "mean_difference": -0.368, "mean_absolute_difference_as_percent_of_the_mean_size": 27.5, "mean_absolute_difference_in_changes_between_members_as_percent_of_their_mean_size": 8.2}}}, {"quantity": "the largest rise on the whole way from the reactants to the products, any desorption included, in eV", "methods_and_checks": ["Plane-wave PAW DFT on slabs in the DFT code, with no zero-point terms. A learned potential proposed the structures, r²SCAN+rVV10 converged them, and any other method is a single point on those. This sort of step hasn't been checked against measurements. Where 17 of our saddles' energies from the gas were set against experiments, mostly for small molecules on silicon and metals, r²SCAN+rVV10 was off by 0.38 eV on average (70% of their mean size), and too low in 16. On the same structures the error was 0.30 eV (55%) in rev-vdW-DF2, 0.28 eV (51%) in RPBE. RPBE has no dispersion term, so can put a state that dispersion binds, as it does a large adsorbed molecule, far too high. The methods' agreement is therefore also counted without it."], "members": [{"member": "strained by −3.0% in its plane", "note": "Its own record lists a doubt.", "r²SCAN+rVV10": 0.99, "HSE06-D3(BJ)": 1.03, "rev-vdW-DF2": 0.72, "RPBE": 0.65}, {"member": "strained by −1.5% in its plane", "note": "Its own record lists a doubt.", "r²SCAN+rVV10": 1.16, "HSE06-D3(BJ)": 1.22, "rev-vdW-DF2": 0.88, "RPBE": 0.81}, {"member": "none", "note": "Its own record lists a doubt. In one of its states a bare dimer is flat, and the methods disagree on what that costs.", "r²SCAN+rVV10": 1.3, "HSE06-D3(BJ)": 1.46, "rev-vdW-DF2": 1.03, "RPBE": 0.93}, {"member": "strained by +1.5% in its plane", "note": "Its own record lists a doubt. In one of its states a bare dimer is flat, and the methods disagree on what that costs.", "r²SCAN+rVV10": 1.54, "HSE06-D3(BJ)": 1.64, "rev-vdW-DF2": 1.25, "RPBE": 1.14}, {"member": "strained by +3.0% in its plane", "note": "Its own record lists a doubt. In one of its states a bare dimer is flat, and the methods disagree on what that costs.", "r²SCAN+rVV10": 1.71, "HSE06-D3(BJ)": 1.79, "rev-vdW-DF2": 1.43, "RPBE": 1.33}], "agreement": {"margin": 0.03, "all methods but RPBE": {"on_each_member's_sign": {"agree": 5, "disagree": 0}, "on_each_pair's_order": {"agree": 10, "disagree": 0}}, "all methods": {"on_each_member's_sign": {"agree": 5, "disagree": 0}, "on_each_pair's_order": {"agree": 10, "disagree": 0}}, "HSE06-D3(BJ) against r²SCAN+rVV10": {"on_each_member's_sign": {"agree": 5, "disagree": 0}, "on_each_pair's_order": {"agree": 10, "disagree": 0}, "mean_difference": 0.088, "mean_absolute_difference_as_percent_of_the_mean_size": 6.6, "mean_absolute_difference_in_changes_between_members_as_percent_of_their_mean_size": 15.4}, "rev-vdW-DF2 against r²SCAN+rVV10": {"on_each_member's_sign": {"agree": 5, "disagree": 0}, "on_each_pair's_order": {"agree": 10, "disagree": 0}, "mean_difference": -0.278, "mean_absolute_difference_as_percent_of_the_mean_size": 20.7, "mean_absolute_difference_in_changes_between_members_as_percent_of_their_mean_size": 2.7}, "RPBE against r²SCAN+rVV10": {"on_each_member's_sign": {"agree": 5, "disagree": 0}, "on_each_pair's_order": {"agree": 10, "disagree": 0}, "mean_difference": -0.368, "mean_absolute_difference_as_percent_of_the_mean_size": 27.5, "mean_absolute_difference_in_changes_between_members_as_percent_of_their_mean_size": 8.2}}}, {"quantity": "the reaction energy, in eV", "methods_and_checks": ["Plane-wave PAW DFT on slabs in the DFT code, with no zero-point terms. A learned potential proposed the structures, r²SCAN+rVV10 converged them, and any other method is a single point on those. This sort of step hasn't been checked against measurements. Where 17 of our saddles' energies from the gas were set against experiments, mostly for small molecules on silicon and metals, r²SCAN+rVV10 was off by 0.38 eV on average (70% of their mean size), and too low in 16. On the same structures the error was 0.30 eV (55%) in rev-vdW-DF2, 0.28 eV (51%) in RPBE. RPBE has no dispersion term, so can put a state that dispersion binds, as it does a large adsorbed molecule, far too high. The methods' agreement is therefore also counted without it."], "members": [{"member": "strained by −3.0% in its plane", "note": "Its own record lists a doubt. In rev-vdW-DF2 and RPBE another of its products lies lower.", "r²SCAN+rVV10": -0.62, "HSE06-D3(BJ)": -0.68, "rev-vdW-DF2": -0.56, "RPBE": -0.57}, {"member": "strained by −1.5% in its plane", "note": "Its own record lists a doubt.", "r²SCAN+rVV10": -0.67, "HSE06-D3(BJ)": -0.68, "rev-vdW-DF2": -0.61, "RPBE": -0.65}, {"member": "none", "note": "Its own record lists a doubt. In one of its states a bare dimer is flat, and the methods disagree on what that costs.", "r²SCAN+rVV10": -0.66, "HSE06-D3(BJ)": -0.65, "rev-vdW-DF2": -0.6, "RPBE": -0.64}, {"member": "strained by +1.5% in its plane", "note": "Its own record lists a doubt. In one of its states a bare dimer is flat, and the methods disagree on what that costs.", "r²SCAN+rVV10": -0.58, "HSE06-D3(BJ)": -0.57, "rev-vdW-DF2": -0.52, "RPBE": -0.58}, {"member": "strained by +3.0% in its plane", "note": "Its own record lists a doubt. In one of its states a bare dimer is flat, and the methods disagree on what that costs.", "r²SCAN+rVV10": -0.54, "HSE06-D3(BJ)": -0.53, "rev-vdW-DF2": -0.48, "RPBE": -0.53}], "agreement": {"margin": 0.03, "all methods but RPBE": {"on_each_member's_sign": {"agree": 5, "disagree": 0}, "on_each_pair's_order": {"agree": 7, "disagree": 0, "too_close_to_tell": 3}}, "all methods": {"on_each_member's_sign": {"agree": 5, "disagree": 0}, "on_each_pair's_order": {"agree": 6, "disagree": 0, "too_close_to_tell": 4}}, "HSE06-D3(BJ) against r²SCAN+rVV10": {"on_each_member's_sign": {"agree": 5, "disagree": 0}, "on_each_pair's_order": {"agree": 7, "disagree": 0, "too_close_to_tell": 3}, "mean_difference": -0.008, "mean_absolute_difference_as_percent_of_the_mean_size": 3.3, "mean_absolute_difference_in_changes_between_members_as_percent_of_their_mean_size": 47.1}, "rev-vdW-DF2 against r²SCAN+rVV10": {"on_each_member's_sign": {"agree": 5, "disagree": 0}, "on_each_pair's_order": {"agree": 9, "disagree": 0, "too_close_to_tell": 1}, "mean_difference": 0.06, "mean_absolute_difference_as_percent_of_the_mean_size": 9.8, "mean_absolute_difference_in_changes_between_members_as_percent_of_their_mean_size": 0.0}, "RPBE against r²SCAN+rVV10": {"on_each_member's_sign": {"agree": 5, "disagree": 0}, "on_each_pair's_order": {"agree": 8, "disagree": 0, "too_close_to_tell": 2}, "mean_difference": 0.02, "mean_absolute_difference_as_percent_of_the_mean_size": 3.3, "mean_absolute_difference_in_changes_between_members_as_percent_of_their_mean_size": 32.4}}}]}